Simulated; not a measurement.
{"formula": "PuSe2", "space_group": "P4/nmm", "property": "Bader charges", "method": {"name": "r²SCAN, with Bader's analysis of the density", "program": "our DFT code", "known_error": "In our tests on over 100 crystals, our DFT code's and VASP's mean charges of an element differed by 0.01 e in the median, and by about 0.3 e at most, in perchlorates, where our DFT code's match a calculation with all the electrons."}, "notes": ["Sites are numbered by element in the order of the structure's list, and are given only where an element's atoms differ by 0.05 e or more.", "A Bader charge is not an oxidation state: in a salt it's usually smaller, and in an alloy it also counts how the atoms share the space.", "Our own script averages the atoms' charges, and gives any maximum of the density on a bond between two like atoms of a non-metal or metalloid to those atoms.", "Electrons between the atoms, as in an electride, count as an atom's unless the density has a maximum there.", "The values leave out spin–orbit coupling.", "The remaining notes are on the crystal's structure and ground state.", "A real form can lie above another if it is made at high pressure or temperature. DFT can also misrank two forms, as r²SCAN puts rutile above anatase, and hcp Co above bcc.", "A partly filled 5f shell has several states in r²SCAN, and a calculation can end in one that is up to 0.1 eV per atom above the lowest, with another gap and another ranking of the magnetic orders.", "r²SCAN puts the filled 5f levels of plutonium too high and the empty ones too low, which can close a gap, and then makes its magnetic order unreliable.", "r²SCAN can give a metal moments that are too large, or that the real one lacks, and can choose the wrong order."], "caution": "The crystal's structure or ground state is in some doubt; see the notes after the results.", "values": {"mean_charges_e": {"Pu": 1.72, "Se": -0.86}, "charges_of_unlike_sites_e": {"Se1": -0.57, "Se2": -1.15}, "mean_basin_volumes_Å3": {"Pu": 20.2, "Se": 25.8}}, "structure": {"origin_choice": 2, "cell": {"a": 4.135, "c": 8.397}, "sites": [["Pu", "2c", 0.25, 0.25, 0.2752], ["Se", "2a", 0.75, 0.25, 0], ["Se", "2c", 0.25, 0.25, 0.6379]], "relaxed_in": "r²SCAN", "starting_structure": "a calculated one from the Materials Project"}, "ground_state": {"method": "r²SCAN", "program": "our DFT code", "energy_above_hull_meV_per_atom": 13, "magnetic_order": "ferromagnetic"}, "notes_on_the_results": {"notes": ["The remaining notes are on the crystal's structure and ground state.", "The crystal lies 13 meV per atom above another structure of this formula, one built by analogy with a form of NdSe₂, in space group P2_1/c.", "The ground state's moments on plutonium are the spins alone, without the orbital moments that spin–orbit coupling brings. The real moments on plutonium, and their order, may be quite different, or they may vanish.", "Spin–orbit coupling takes the ground state's density of states at the Fermi level from 0.62 to 0.44 per eV per atom. So large a change may come from a sharp peak, and is then unreliable."]}, "run_times": {"this_property": ["Our DFT code, r²SCAN single point with Bader charges (6 atoms, 576 k-points, spin-polarised): 46 s on 4 vCPUs (AMD EPYC)."]}}